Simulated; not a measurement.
{"formula": "KPaTeO6", "space_group": "P-31c", "property": "effective masses", "method": {"name": "r²SCAN without spin–orbit coupling or phonons, as the bare bands' conductivity masses, averaged over each edge's carriers at 300 K", "program": "The DFT code and BoltzTraP2 26.3.1"}, "notes": ["A carrier's mass is the harmonic mean over directions.", "The distance to the next band is the least at one k-point, among the states within 0.1 eV of the edge.", "A density-of-states mass gives the effective density of states at 300 K, and can lie under the conductivity mass where a band isn't parabolic.", "In reality an actinide's 5f bands are much changed by spin–orbit coupling and by correlation, which are left out, so the figures for any edge that is made of them are only a rough guide.", "Coordinates of k are in the reciprocal axes of the conventional cell.", "The remaining notes are on the crystal's structure and ground state.", "Few compounds of Pa have been made, so a missing competing phase is likelier than usual.", "Where empty 5f levels set the gap, that in r²SCAN can be far narrower than a hybrid functional's, and we haven't tested it against measurement.", "With spin–orbit coupling a gap in r²SCAN is usually too narrow, so it needn't be nearer the real one than the gap without."], "caution": "Some of these results are doubtful; see the notes after them.", "values": {"electron_mass_mₑ": 36, "electron_masses_by_direction_mₑ": {"in the ab plane": 43, "along c": 26}, "electron_density_of_states_mass_mₑ": 19, "effective_density_of_conduction_states_at_300_K_per_cm3": 2e+21, "conduction_bottom_at": "Γ", "distance_to_the_next_conduction_band_eV": 0.0, "hole_mass_mₑ": 4.6, "hole_masses_by_direction_mₑ": {"in the ab plane": 3.4, "along c": 16}, "hole_density_of_states_mass_mₑ": 8.0, "effective_density_of_valence_states_at_300_K_per_cm3": 5.7e+20, "valence_top_at": "Γ", "distance_to_the_next_valence_band_eV": 0.0}, "structure": {"cell": {"a": 5.64, "c": 11.308}, "sites": [["K", "2b", 0, 0, 0], ["Pa", "2c", "1/3", "2/3", 0.25], ["Te", "2d", "2/3", "1/3", 0.25], ["O", "12i", 0.0348, 0.3985, 0.6545]], "relaxed_in": "r²SCAN", "starting_structure": "a calculated one from the Alexandria database"}, "ground_state": {"method": "r²SCAN", "program": "dft", "energy_above_hull_meV_per_atom": 79, "magnetic_order": "none"}, "notes_on_the_results": {"notes": ["With spin–orbit coupling the valence top is at a point near k = (0.33, 0.33, 0.17), so the holes' masses may differ from these."], "on_the_method": {"known_error": "We have no test on bands as narrow as its electrons' and holes', whose masses depend strongly on the functional, and whose real carriers often hop as small polarons."}}, "run_times": {"this_property": ["r²SCAN single point with band energies, 2 runs (18 atoms, 32 k-points): 11 s (bands at 3 k-points) and 24 s (bands at 35 k-points) on 4 vCPUs (Intel Xeon).", "r²SCAN single point with band energies, 3 runs (18 atoms, 32 k-points): from 9 s (bands at 204 k-points) to 23 s (bands at 320 k-points) on 16 vCPUs (Intel Xeon), summing to 48 s.", "BoltzTraP2, band interpolation and Boltzmann transport (18 atoms, 10 bands, 210 irreducible k-points): 5 s on 4 vCPUs (AMD EPYC).", "Together these used 15 vCPU-minutes."]}}